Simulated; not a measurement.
{"material": "amorphous La₅₉Hf₃₁Zr₅Te₅ oxide", "nominal_atomic_percent": {"Hf": 11.46, "La": 21.81, "O": 63.03, "Te": 1.85, "Zr": 1.85}, "how_its_cells_were_made": "The learned potential PET-MAD-S 1.6 cooled 6 melts of about 100 atoms (starting temperature 4400 to 4500 K) at 97 to 290 K/ps, with its pressure corrected to DFT's, to 45% of their starting temperature, and then to 300 K in a few ps. VASP, in r²SCAN+rVV10 without spin, then relaxed each glass's atoms and volume at 0 K. Springs kept the hot anions from pairing. So fast a quench leaves more disorder than a real glass has, and the composition may really crystallise or unmix.", "cell": "Number 2 of 6. One cell's values scatter about the glass's.", "atoms_in_the_cell": {"Hf": 12, "La": 22, "O": 65, "Te": 2, "Zr": 2}, "structure": {"method": "A learned potential's quench, last relaxed in r²SCAN+rVV10 by our DFT code.", "cubic_cell_side_angstrom": 11.545, "positions_angstrom": {"Hf": [[8.59, 7.15, 2.68], [0.96, 2.57, 7.16], [0.31, 2.08, 4.06], [8.32, 2.23, 3.04], [9.99, 10.28, 9.68], [6.22, 0.91, 6.58], [9.04, 6.64, 8.64], [4.72, 2.96, 1.83], [6.43, 6.86, 5.9], [3.49, 1.11, 4.6], [6.11, 3.69, 4.77], [0.85, 10.64, 4.83]], "La": [[9.48, 0.98, 6.46], [7.37, 4.69, 0.3], [10.83, 4.52, 1.93], [9.93, 5.08, 5.51], [6.71, 9.73, 8.45], [7.87, 1.14, 11.34], [2.5, 9.21, 10.94], [4.07, 1.45, 9.95], [10.85, 7.57, 11.43], [1.23, 1.2, 0.83], [1.52, 10.86, 8.06], [3.58, 4.12, 7.43], [2.29, 4.81, 4.35], [6.86, 10.0, 4.11], [4.41, 7.0, 8.83], [0.99, 7.03, 8.09], [9.98, 10.49, 2.12], [2.5, 4.79, 11.39], [10.58, 3.7, 9.66], [3.28, 8.57, 5.68], [7.1, 3.94, 8.23], [9.73, 8.93, 6.12]], "O": [[5.3, 8.27, 6.92], [7.3, 1.94, 4.87], [0.28, 3.69, 5.52], [8.12, 11.06, 9.69], [1.6, 9.24, 3.71], [2.78, 8.89, 8.2], [5.51, 11.46, 0.06], [5.98, 2.68, 0.3], [0.86, 6.12, 1.13], [4.29, 3.02, 3.94], [7.42, 4.9, 5.74], [0.5, 3.33, 11.49], [5.34, 2.77, 6.5], [1.22, 3.34, 2.84], [9.87, 2.63, 4.28], [10.91, 1.95, 8.16], [9.12, 8.47, 9.72], [5.19, 5.57, 4.53], [11.04, 1.07, 2.46], [7.8, 7.65, 7.34], [10.28, 11.28, 11.41], [9.24, 4.71, 7.84], [2.23, 11.5, 10.29], [8.31, 3.1, 10.2], [7.6, 5.83, 9.72], [4.48, 1.0, 2.58], [1.81, 0.64, 3.58], [7.72, 1.79, 7.6], [5.36, 8.15, 4.27], [4.13, 3.89, 9.54], [0.32, 6.02, 3.89], [5.38, 0.16, 8.22], [5.51, 5.62, 7.36], [8.0, 0.42, 2.33], [2.48, 2.54, 5.6], [0.29, 0.93, 5.84], [0.92, 8.83, 1.01], [10.31, 10.68, 7.77], [0.29, 9.22, 9.71], [10.78, 6.12, 9.66], [2.72, 6.33, 6.59], [10.44, 6.97, 7.0], [5.31, 6.29, 11.11], [1.14, 4.29, 8.18], [10.43, 8.05, 2.56], [6.68, 6.62, 1.91], [3.02, 10.76, 1.21], [4.1, 4.9, 1.85], [10.33, 10.57, 4.52], [2.5, 1.73, 8.14], [8.95, 3.05, 1.33], [6.66, 3.47, 2.8], [5.17, 0.02, 5.03], [8.03, 7.7, 4.67], [9.22, 6.19, 0.88], [0.66, 9.25, 6.29], [9.11, 5.35, 3.4], [4.63, 8.31, 1.26], [7.59, 10.79, 6.3], [5.21, 8.82, 10.16], [2.38, 6.75, 10.06], [2.88, 6.96, 3.39], [7.98, 9.14, 2.28], [2.66, 11.03, 5.8], [3.21, 2.48, 0.53]], "Te": [[4.79, 10.89, 1.68], [6.11, 7.89, 0.11]], "Zr": [[0.97, 7.59, 2.71], [4.8, 6.68, 2.85]]}}, "density": {"method": "The volume that VASP's r²SCAN+rVV10 gave after the learned potential's quench.", "known_error": "It was 4% from the measured density (root mean square) in 45 oxide glasses and dense films.", "g_per_cm3": 7.2}, "thermal_conductivity": {"method": "Calculated by the harmonic theory of Allen and Feldman, in r²SCAN+rVV10 without spin, by our plane-wave PAW DFT code. That relaxed the cell's atoms again at its volume, to 0.003 eV/Å, and found its force constants by perturbation theory, at 500 eV and Γ. They were interpolated to 4×4×4 wavevectors, with the long-ranged forces of the Born charges. A mode's diffusivity sums its couplings to the others by the heat flux, and we gave that sum's delta function a Gaussian's standard deviation of 0.87 meV, which is four spacings of the lower half of the modes. The modes have Bose–Einstein statistics, and the structure is frozen at every temperature. Anharmonicity, the long free paths of sound waves, any electrons' heat and a film's interfaces are left out.", "known_error": "It usually reads low, and it failed its check on films. For about 55 bulk oxide glasses at room temperature, it gave a median 0.8 of the measured value, and 0.65 to 1.1 for eight in ten. About a quarter of those were measured as diffusivities, which we multiplied by our own heat capacities. For 19 oxide and nitride films the median was 0.8 too, but that range was 0.5 to 1.6, and it predicted the changes between one laboratory's films no better than assuming none. In–Zn and In–Ga–Zn oxides read 0.45 to 0.75, and no oxide of Hf or Zr could be checked. Other temperatures are nearly unchecked, and the cold values can be much lower still, as Si₃N₄'s was at 100 K.", "at_300_k_w_per_m_k": 0.752, "along_x_y_and_z_at_300_k_w_per_m_k": [0.76, 0.736, 0.762], "by_temperature_w_per_m_k": {"100 K": 0.414, "150 K": 0.553, "200 K": 0.647, "250 K": 0.71, "300 K": 0.752, "400 K": 0.802, "500 K": 0.829, "600 K": 0.844}}, "dielectric_response": {"method": "Perturbation theory in r²SCAN+rVV10 by our DFT code, on a shifted 2×2×2 mesh, with the ions' part from the harmonic modes at Γ. One soft mode can dominate that part in a cell.", "known_error": "These weren't themselves checked against measurements. In 356 oxide cells both constants were a median 2% above those of a method in VASP, whose static constant erred by about 25% against measured oxides. That one was 1.6 to 1.8 times too high for five of nine films with much La or Zr, and only 0.4 to 0.6 of the four highest measured constants, those of Nb₂O₅, SrTa₂O₆, LaLuO₃ and a bismuth borate.", "electronic_dielectric_constant": 4.36, "static_dielectric_constant": 23.4, "mean_born_charges_e": {"Hf": 4.78, "La": 4.17, "O": -2.57, "Te": 3.53, "Zr": 5.36}}, "notes_on_the_results": {"remarks": ["1 of the 6 melts showed Bragg peaks at first, and ended amorphous only when cooled again, faster."]}, "run_times": ["r²SCAN+rVV10 relaxation, perturbation theory with a field and Allen–Feldman sums in our DFT code (103 atoms): 915 s on 16 vCPUs (AMD EPYC)."]}